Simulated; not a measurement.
{"formula": "Ba2SrTi3O9", "space_group": "Cmm2", "property": "Pockels effect", "method": {"name": "r²SCAN perturbation theory for χ⁽²⁾, the Raman tensors, the Born charges and the vibrations at Γ, in a clamped cell at 0 K and at low optical frequency", "program": "The DFT code, with our own scripts for combining those by Veithen, Gonze and Ghosez's formula", "known_error": "In our tests of χ⁽²⁾, from which the electrons' part follows, on 17 crystals with gaps over 1.5 eV in r²SCAN, a main entry was typically 15% from the one measured with infrared light and at worst 3 times it, in NaNO₂, and small entries were far rougher."}, "notes": ["The electrons' response keeps r²SCAN's own gap, which is about 2.2 eV on its k-mesh, though a mesh can miss the band edges. The electrons' part of r doesn't rest on the vibrations, and is given for its own best directions.", "The remaining notes are on the crystal's structure and ground state.", "The gap in r²SCAN is typically 20 to 30% too narrow, by our tests."], "caution": "Some of these results are doubtful; see the notes after them.", "values": {"largest_r_pm_per_V": null, "largest_n3r_pm_per_V": null, "largest_n3r_over_the_permittivity_along_the_field_pm_per_V": null, "largest_electrons_part_pm_per_V": 1.99, "refractive_indices_for_light_polarised": {"along a": 2.385, "along b": 2.383, "along c": 2.265}}, "structure": {"cell": {"a": 5.593, "b": 16.755, "c": 4.038}, "sites": [["Ba", "4e", 0, 0.333, 0], ["Sr", "2a", 0, 0, 0.0118], ["Ti", "2b", 0, 0.5, 0.5161], ["Ti", "4e", 0, 0.1647, 0.5159], ["O", "2b", 0, 0.5, 0.971], ["O", "4c", 0.25, 0.25, 0.4844], ["O", "4e", 0, 0.1629, 0.9717], ["O", "8f", 0.2469, 0.0817, 0.4788]], "relaxed_in": "r²SCAN", "starting_structure": "a calculated one from the Materials Project"}, "ground_state": {"method": "r²SCAN", "program": "dft", "energy_above_hull_meV_per_atom": 6, "magnetic_order": "none"}, "notes_on_the_results": {"notes": ["No r is given. A vibration at Γ is imaginary, at 112i cm⁻¹, so in r²SCAN the crystal would distort, unless zero-point motion or heat holds it. The ions' response is given only at a minimum. That vibration's kinetic energy is 57% O and 42% Ti. Moving the atoms along the vibration at 112i cm⁻¹ would lower the space group to Cm."]}, "run_times": {"this_property": ["r²SCAN DFPT Raman tensors and χ⁽²⁾ with their ground state (15 atoms, 96 k-points, 288-point k-mesh for the density and further k-points of its own for the field's response): 3.0 min on 16 vCPUs (Intel Xeon).", "r²SCAN DFPT Γ-point phonons, permittivity and Born charges with their ground state (15 atoms, 80 k-points, further k-points of its own for the field's response): 1.8 min on 16 vCPUs (Intel Xeon).", "Together these used 77 vCPU-minutes."]}}